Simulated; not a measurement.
{"formula": "Ag(NO3)2", "space_group": "C2/c", "property": "relaxed structure and formation energy", "method": {"name": "r²SCAN+rVV10", "program": "dft", "known_error": "On layered crystals in our tests, it missed measured formation enthalpies by 0.08 eV per atom and volumes by 1.9% on average. Its competing phases and elements may have used any of our builds. Put on one zero, their energies agreed within 0.13 meV per atom in nine of ten, but about one magnetic run in fifty ended in another state."}, "notes": ["The hull is built from a list of measured and predicted phases of these elements, in the same method. Most of those were relaxed by a learned potential and then loosely by DFT, which in a few left the potential's cell as it was.", "In our tests the cohesive energies of 22 transition metals missed by 0.4 eV per atom on average, and a compound carries its elements' errors in proportion.", "A label such as O1 counts that element's sites, in the structure's order.", "The formation energy is relative to fcc Ag, N₂ molecules and O₂ molecules.", "A non-collinear magnetic order, of which none was calculated, may be lower.", "Its gap is called direct or indirect in the zone of the magnetic cell, which is twice as large as the crystal's primitive cell and folds its bands.", "Without a U, the gap in r²SCAN+rVV10 of a compound with moments on an open d shell can be several times too narrow.", "r²SCAN+rVV10 can choose the wrong magnetic order, or give one to a crystal that really has none."], "caution": "Some of these results are doubtful; see the notes after them.", "values": {"formation_energy_eV_per_atom": -0.248, "energy_above_hull_meV_per_atom": 52, "cohesive_energy_eV_per_atom": 3.56, "band_gap_eV": 0.28, "gap_is_direct": true, "least_direct_gap_eV": 0.28, "density_g_per_cm3": 3.16, "volume_Å3_per_atom": 13.56, "magnetic_order": "antiferromagnetic", "kind_of_order_is_decided_in_this_method": true, "net_moment_μB_per_formula_unit": 0.0, "dimensions_of_bonding": 3, "is_polar": false, "nearest_neighbours_Å": {"N–O": 1.21, "Ag–O": 2.16}, "neighbours": {"Ag": "6 O (2 at 2.16, 2 at 2.17 and 2 at 2.61 Å)", "N": "3 O (1 at 1.21, 1 at 1.26 and 1 at 1.29 Å)", "O1": "1 N at 1.29 Å and 2 Ag at 2.16 and 2.61 Å", "O2": "1 N at 1.21 Å", "O3": "1 N at 1.26 Å and 1 Ag at 2.17 Å (N–O–Ag 138°)"}, "lowest_mixture_of_other_formulas": [{"formula": "Ag(NO2)(NO3)4", "space_group": "P2_1/c", "share_of_atoms": 0.556, "formation_energy_eV_per_atom": -0.237, "structure_is_by_analogy": true}, {"formula": "AgNO3", "space_group": "Pbca", "share_of_atoms": 0.417, "formation_energy_eV_per_atom": -0.34, "structure_is_from": "the Materials Project"}, {"formula": "O2", "space_group": "C2/m", "share_of_atoms": 0.028, "formation_energy_eV_per_atom": -0.068, "structure_is_from": "the Materials Project"}], "energy_above_that_mixture_meV_per_atom": 28}, "structure": {"cell": {"a": 8.279, "b": 9.443, "c": 7.256, "beta": 120.66}, "sites": [["Ag", "4e", 0, 0.0916, 0.25], ["N", "8f", 0.2396, 0.3442, 0.2069], ["O", "8f", 0.1246, 0.0755, 0.6604], ["O", "8f", 0.1449, 0.3715, 0.0185], ["O", "8f", 0.2212, 0.237, 0.2975]], "relaxed_in": "r²SCAN+rVV10", "before_relaxation": {"source": "a calculated one from the Alexandria database", "space_group": "C2/c", "cell": {"a": 9.094, "b": 9.05, "c": 7.932, "beta": 118.19}, "sites": [["Ag", "4e", 0, 0.1118, 0.25], ["N", "8f", 0.2403, 0.3668, 0.2189], ["O", "8f", 0.1261, 0.0608, 0.6684], ["O", "8f", 0.1616, 0.3881, 0.0462], ["O", "8f", 0.2027, 0.2716, 0.3115]]}}, "notes_on_the_results": {"notes": ["A learned potential took the relaxation's first steps, and DFT finished it. Its relaxation looked for no distortion of lower symmetry, except any that an order of spins or orbitals brings. A separate calculation of its harmonic phonons, in the same method, gave an imaginary mode. That may mean that the crystal would distort at 0 K, but in a metal or a magnet it can also be only an error of that calculation. These values are for the structure as given.", "Through its 6 O, Ag shares edges with 2 Ag, and corners with 6 N. Through its 3 O, N shares corners with 3 Ag.", "The crystal's strongest bonds, judged by their lengths, formed layers before its relaxation, and now form a three-dimensional network. A bond that joins them, Ag–O, has shortened from 2.99 to 2.61 Å.", "The crystal lies 52 meV per atom above another structure of this formula, one built by analogy with a form of PdN₂O₆, in space group P2_1/c. That structure has a formation energy of −0.300 eV per atom and 12.1 Å³ per atom, and is listed with 18 atoms in its primitive cell. On its own mesh of k-points, that structure's gap is 0.4 eV in r²SCAN+rVV10 (a full calculation may find another magnetic order, and a gap that differs by about 1 eV)."]}, "run_times": {"relaxation_and_ground_state": ["The learned potential PET-MAD, first guess at the structure, which DFT may not use (18 atoms): 10 s on 4 vCPUs (AMD EPYC).", "r²SCAN+rVV10 single point (18 atoms, 36 k-points, spin-polarised): 19 s on 4 vCPUs (AMD EPYC).", "r²SCAN+rVV10 single point, 19 runs (light settings): from 5 s (18 atoms, 120 k-points) to 27 s (36 atoms, 64 k-points, spin-polarised) on 16 vCPUs (AMD EPYC), summing to 4.9 min.", "r²SCAN+rVV10 relaxation, 7 runs: from 17 s (18 atoms, 360 k-points, 2 steps) to 74 s (36 atoms, 32 k-points, spin-polarised, 19 steps) on 16 vCPUs (AMD EPYC), summing to 4.1 min.", "r²SCAN+rVV10 single point with band energies, 3 runs (36 atoms, 90 k-points, spin-polarised): from 31 s (bands at 30 k-points) to 40 s (bands at 102 k-points) on 16 vCPUs (AMD EPYC), summing to 1.7 min.", "Together these used 2.9 vCPU-hours."]}}